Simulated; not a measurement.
{"formula": "Ge2TeSe", "space_group": "Pmc2_1", "property": "surface energy and band edges", "of": {"face": "(0 0 1)", "terminations": ["Ge, with Se at 0.23 Å beneath it as cut", "Te, with Ge at 0.33 Å beneath it as cut"]}, "method": {"name": "r²SCAN+rVV10 on a slab", "program": "dft"}, "notes": ["The cut breaks 5.8 Ge–Te (2.80 Å) bonds per nm², for the two new faces together.", "The slab's two sides differ, so its energy and stress are their means, and any pair of numbers is in the order of the terminations.", "The slab is bare and stoichiometric. A learned potential (PET-OMat) chose its cut.", "The values leave out spin–orbit coupling."], "caution": "Some of these results are doubtful; see the notes after them.", "structure": {"cell": {"a": 4.072, "b": 4.213, "c": 11.829}, "sites": [["Ge", "2a", 0, 0.0604, 0], ["Ge", "2b", 0.5, 0.4622, 0.2355], ["Te", "2a", 0, 0.0589, 0.7636], ["Se", "2b", 0.5, 0.4644, 0.0196]], "relaxed_in": "r²SCAN+rVV10", "starting_structure": "a calculated one from the Alexandria database", "slab": {"atoms": 16, "thickness_A": 23.7, "surface_cell": {"a": 4.07, "b": 4.21, "gamma": 90.0}}}, "values": {"mean_surface_energy_J_per_m2": null, "ionisation_energy_eV": null, "electron_affinity_eV": null}, "ground_state": {"method": "r²SCAN+rVV10", "program": "dft", "energy_above_hull_meV_per_atom": 66, "magnetic_order": "none"}, "notes_on_the_results": {"notes": ["As cut, the slab seems to have an electric field inside, from a polar cut or from charge that passes between its sides, and it wasn't relaxed. Another termination of this face needn't have one. Such a field tilts a slab's levels, and makes its energy depend on its thickness. So its figures are unreliable, and none is given as a value.", "The remaining notes are on the crystal's structure and ground state.", "In r²SCAN+rVV10, a gap as narrow as this crystal's is often half the real one, or less."], "on_the_method": {"known_error": "None applies, since it gives no value."}}, "run_times": {"this_property": ["The learned potential PET-OMat, first guess at the structure, which DFT may not use (8 atoms): 8 s on 4 vCPUs (AMD EPYC).", "The learned potential PET-OMat, screening and relaxations of candidate slabs, 5 runs (at most 128 atoms): from 23 s (1 face) to 3.5 min (13 faces) on 16 vCPUs (AMD EPYC), summing to 6.6 min.", "r²SCAN+rVV10 relaxation in a fixed cell, 8 runs (cell with vacuum): from 30 s (24 atoms, 12 k-points, 6 steps) to 1.8 min (40 atoms, 12 k-points, 9 steps) on 16 vCPUs (AMD EPYC), summing to 7.3 min.", "r²SCAN+rVV10 single point, 20 runs: from 11 s (16 atoms, 49 k-points, cell with vacuum) to 3.4 min (80 atoms, 35 k-points, cell with vacuum) on 16 vCPUs (AMD EPYC), summing to 14 min.", "r²SCAN+rVV10 single point, 8 runs: from 13 s (8 atoms, 147 k-points) to 39 s (24 atoms, 8 k-points, cell with vacuum) on 4 vCPUs (AMD EPYC), summing to 3.0 min.", "r²SCAN+rVV10 single point with band energies, 4 runs (cell with vacuum): from 74 s (40 atoms, 21 k-points, bands at 21 k-points) to 91 s (48 atoms, 15 k-points, bands at 18 k-points) on 16 vCPUs (AMD EPYC), summing to 5.6 min.", "r²SCAN+rVV10 single point with band energies (8 atoms, 96 k-points, bands at 1 k-point): 10 s on 4 vCPUs (AMD EPYC).", "HSE06 single point with band energies (8 atoms, 96 k-points, bands at 9 k-points): 48 s on 16 vCPUs (AMD EPYC).", "HSE06 single point, 4 runs (cell with vacuum): from 58 s (24 atoms, 8 k-points) to 2.0 min (32 atoms, 6 k-points) on 16 vCPUs (AMD EPYC), summing to 6.1 min.", "Together these used 11 vCPU-hours.", "These runs were for 7 cuts of its faces together."]}}